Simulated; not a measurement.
{"formula": "SnGe2Se2S", "space_group": "Cmc2_1", "property": "orbital make-up of the electronic states", "method": {"name": "r²SCAN+rVV10, with Löwdin's projections of the states", "program": "our DFT code", "known_error": "In our tests on 61 crystals, our DFT code and VASP agreed within 0.05 eV on a centre and 1 point on a share nine times in ten, but another choice of orbitals often changes a share by 10 to 60% of itself, and typically moves a centre by 0.1 eV, or by 0.3 for an early metal's d and 0.7 for a metal's p."}, "notes": ["Our DFT code projects the states on free atoms' orbitals, made orthogonal by Löwdin's method, and our own script averages over energy, so counts and shares are approximate.", "A shell's centre is the mean energy of the middle 80% of its filled states, over all its element's atoms, and its marks are the means around their 10% and 90% points. Its count includes its share of the bonds, so a formally empty shell has one too.", "Energies are from the valence-band top, and states are counted down to −17 eV. A shell may have gaps between its marks, so its centre is a mean and needn't be a level. Weight in a distant band can pull a mark far out, and the centre too.", "The shares of the highest filled and the lowest empty state are means over any states that are degenerate with them. Those within 0.3 eV can differ, since a flatter band nearby can outweigh that state.", "The rest of the states lies in shells that aren't named, such as most elements' outer s, or in no orbital, as between the atoms.", "These states are calculated without spin–orbit coupling, which would split Se 4p and Sn 5p.", "The remaining notes are on the crystal's structure and ground state.", "The gap in r²SCAN+rVV10 is typically 20 to 30% too narrow, by our tests."], "structure": {"cell": {"a": 15.161, "b": 8.635, "c": 5.853}, "sites": [["Sn", "4a", 0, 0.183, 0], ["Ge", "8b", 0.1485, 0.3527, 0.4822], ["Se", "8b", 0.1471, 0.3581, 0.9208], ["S", "4a", 0, 0.2635, 0.4327]], "relaxed_in": "r²SCAN+rVV10", "starting_structure": "a calculated one from the Alexandria database"}, "values": {"filled_shells": {"Sn 5s": {"electrons_per_atom": 1.8, "centre_eV": -5.74, "lower_mark_eV": -9.2, "upper_mark_eV": -1.0}, "Sn 5p": {"electrons_per_atom": 1.8, "centre_eV": null, "lower_mark_eV": null, "upper_mark_eV": -0.7}, "Ge 4s": {"electrons_per_atom": 1.8, "centre_eV": -6.72, "lower_mark_eV": -11.5, "upper_mark_eV": -0.9}, "Ge 4p": {"electrons_per_atom": 2.0, "centre_eV": null, "lower_mark_eV": null, "upper_mark_eV": -0.7}, "Se 4p": {"electrons_per_atom": 4.4, "centre_eV": -2.83, "lower_mark_eV": -6.5, "upper_mark_eV": -0.8}, "S 3p": {"electrons_per_atom": 4.5, "centre_eV": -3.21, "lower_mark_eV": -7.3, "upper_mark_eV": -1.0}}, "shares_within_0.3_eV_of_the_valence_band_top_percent": {"Se 4p": 54, "Ge 4s": 16, "Ge 4p": 16, "S 3p": 8, "Sn 5p": 3, "Sn 5s": 1, "the rest": 2}, "shares_within_0.3_eV_of_the_conduction_band_bottom_percent": {"Ge 4p": 49, "Sn 5p": 31, "Se 4p": 5, "Ge 4s": 1, "S 3p": 1, "Sn 5s": 1, "the rest": 13}, "shares_of_the_highest_filled_state_percent": {"Se 4p": 60, "Ge 4s": 17, "Ge 4p": 14, "S 3p": 6, "Sn 5p": 2, "the rest": 1}, "shares_of_the_lowest_empty_state_percent": {"Ge 4p": 54, "Sn 5p": 30, "Se 4p": 3, "Ge 4s": 1, "the rest": 13}}, "ground_state": {"method": "r²SCAN+rVV10", "program": "our DFT code", "energy_above_hull_meV_per_atom": 173, "magnetic_order": "none"}, "notes_on_the_results": {"notes": ["Part of Sn 5p lies far down, among the s bands, which pull its lower mark down to −11.4 eV, and can pull its centre too, which comes out at −3.30 eV, so neither is given as a value.", "Part of Ge 4p lies far down, among the s bands, which pull its lower mark down to −12.2 eV, and can pull its centre too, which comes out at −3.70 eV, so neither is given as a value."]}, "run_times": {"this_property": ["Our DFT code, r²SCAN+rVV10 single point with density of states (12 atoms, 80 k-points, 640-point k-mesh for the density of states): 55 s on 16 vCPUs (AMD EPYC)."]}}